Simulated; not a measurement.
{"formula": "Ag5AuZn4", "space_group": "C2/m", "property": "relaxed structure and formation energy", "method": {"name": "r²SCAN", "program": "dft", "known_error": "On alloys and other crystals with few anions or none in our tests, it missed measured formation enthalpies by 0.05 eV per atom and volumes by 1.5% on average. Its competing phases and elements may have used any of our builds. Put on one zero, their energies agreed within 0.13 meV per atom in nine of ten, but about one magnetic run in fifty ended in another state."}, "notes": ["A learned potential took the relaxation's first steps, and DFT finished it. No distortion of lower symmetry was looked for, except any that an order of spins or orbitals brings, so the crystal may be unstable against one.", "The values with spin–orbit coupling rest on a further run, with no atom moved. All the others leave it out.", "The hull is built from a list of measured and predicted phases of these elements, in the same method. Most of those were relaxed by a learned potential and then loosely by DFT, which in a few left the potential's cell as it was.", "In our tests the cohesive energies of 22 transition metals missed by 0.4 eV per atom on average, and a compound carries its elements' errors in proportion.", "The states at the Fermi level are averaged over about 0.1 eV.", "A label such as Ag1 counts that element's sites, in the structure's order.", "The formation energy is relative to fcc Ag, fcc Au and hcp Zn.", "Our list of phases has no other structure of this formula, so none was compared."], "values": {"formation_energy_eV_per_atom": 0.002, "energy_above_hull_meV_per_atom": 88, "cohesive_energy_eV_per_atom": 2.36, "band_gap_eV": 0.0, "states_at_fermi_level_per_eV_per_atom": 0.25, "unenhanced_sommerfeld_coefficient_mJ_per_K2_per_mol_of_atoms": 0.58, "density_g_per_cm3": 9.94, "volume_Å3_per_atom": 16.67, "magnetic_order": "none", "formation_energy_with_spin_orbit_eV_per_atom": -0.001, "band_gap_with_spin_orbit_eV": 0.0, "states_at_fermi_level_with_spin_orbit_per_eV_per_atom": 0.25, "dimensions_of_bonding": 3, "is_polar": false, "nearest_neighbours_Å": {"Zn–Zn": 2.58, "Ag–Zn": 2.6, "Au–Zn": 2.6}, "neighbours": {"Ag1": "4 Zn at 2.60 Å and 6 Ag (2 at 2.90 and 4 at 2.97 Å)", "Ag2": "3 Zn (1 at 2.65 and 2 at 3.08 Å) and 9 Ag at 2.89 to 2.97 Å [anticuboctahedron]", "Ag3": "4 Zn (1 at 2.72, 1 at 2.76 and 2 at 3.10 Å), 5 Ag (4 at 2.90 and 1 at 2.94 Å) and 2 Au at 3.02 Å", "Au": "6 Zn (4 at 2.60 and 2 at 2.78 Å), 2 Au at 2.90 Å and 4 Ag at 3.02 Å [cuboctahedron]", "Zn1": "6 Zn (2 at 2.58, 2 at 2.63 and 2 at 2.90 Å), 5 Ag (1 at 2.76, 2 at 3.08 and 2 at 3.10 Å) and 1 Au at 2.78 Å [cuboctahedron]", "Zn2": "2 Au at 2.60 Å, 4 Ag (2 at 2.60, 1 at 2.65 and 1 at 2.72 Å) and 4 Zn (2 at 2.63 and 2 at 2.90 Å)"}, "lowest_mixture_of_other_formulas": [{"formula": "Ag2Zn", "space_group": "P-62m", "share_of_atoms": 0.6, "formation_energy_eV_per_atom": -0.038, "structure_is_from": "Alexandria"}, {"formula": "AgAuZn2", "space_group": "Fm-3m", "share_of_atoms": 0.4, "formation_energy_eV_per_atom": -0.158, "structure_is_from": "the Materials Project"}], "energy_above_that_mixture_meV_per_atom": 88}, "structure": {"cell": {"a": 13.986, "b": 2.897, "c": 8.33, "beta": 98.9}, "sites": [["Ag", "2a", 0, 0, 0], ["Ag", "4i", 0.3139, 0, 0.9107], ["Ag", "4i", 0.3479, 0, 0.2678], ["Au", "2c", 0, 0, 0.5], ["Zn", "4i", 0.1845, 0, 0.4155], ["Zn", "4i", 0.458, 0, 0.7389]], "relaxed_in": "r²SCAN", "before_relaxation": {"source": "a calculated one from the Alexandria database", "space_group": "C2/m", "cell": {"a": 14.155, "b": 2.916, "c": 8.485, "beta": 98.63}, "sites": [["Ag", "2a", 0, 0, 0], ["Ag", "4i", 0.3142, 0, 0.9111], ["Ag", "4i", 0.348, 0, 0.2675], ["Au", "2c", 0, 0, 0.5], ["Zn", "4i", 0.1842, 0, 0.4142], ["Zn", "4i", 0.4591, 0, 0.7402]]}}, "notes_on_the_results": {"notes": ["No lower state came from starting with parallel spins."]}, "run_times": {"relaxation_and_ground_state": ["The learned potential PET-MAD, first guess at the structure, which DFT may not use (10 atoms): 13 s on 4 vCPUs (AMD EPYC).", "r²SCAN single point, 2 runs (10 atoms): 11 s (192 k-points, light settings) and 14 s (60 k-points, spin-polarised) on 4 vCPUs (Intel Xeon).", "r²SCAN single point, 3 runs (10 atoms): from 14 s (192 k-points, spin-polarised, light settings) to 30 s (540 k-points) on 16 vCPUs (Intel Xeon), summing to 63 s.", "r²SCAN relaxation, 2 runs (10 atoms): 11 s (270 k-points, 7 steps) and 36 s (540 k-points, 5 steps) on 16 vCPUs.", "r²SCAN single point with band energies (10 atoms, 300 k-points, bands at 377 k-points): 15 s on 16 vCPUs (AMD EPYC).", "r²SCAN single point with density of states (10 atoms, 144 k-points, 1,152-point k-mesh for the density of states): 13 s on 16 vCPUs (AMD EPYC).", "r²SCAN+SOC single point with density of states (10 atoms, 144 k-points, 1,152-point k-mesh for the density of states): 99 s on 16 vCPUs (Intel Xeon).", "Together these used 66 vCPU-minutes."]}}